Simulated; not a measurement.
{"formula": "CaCuW2O8", "space_group": "P-1", "property": "altermagnetism and spin splitting", "method": {"name": "r²SCAN+U (U = 3 eV on Cu and 3 eV on W)", "program": "dft", "known_error": "Its classing of a given order agreed with a second analysis for all 137 antiferromagnets in our tests, so it is as sure as the calculated order and structure."}, "notes": ["In the calculated order, spins are opposed in all of the Cu–Cu pairs at 4.87 Å and in none at 5.94 Å. The real crystal's pattern can be another.", "The values leave out spin–orbit coupling.", "The remaining notes are on the crystal's structure and ground state.", "In our tests on ten oxides and oxychlorides of divalent Cu, the gap in r²SCAN with a U missed measured ones by 0.4 eV on average, and was from 1.0 too narrow to 0.4 too wide.", "r²SCAN+U can choose the wrong magnetic order, or give one to a crystal that really has none."], "structure": {"cell": {"a": 4.867, "b": 5.945, "c": 6.105, "alpha": 68.47, "beta": 88.54, "gamma": 67.98}, "sites": [["Ca", "1a", 0, 0, 0], ["Cu", "1f", 0.5, 0, 0.5], ["W", "2i", 0.2449, 0.5191, 0.6725], ["O", "2i", 0.161, 0.2985, 0.4873], ["O", "2i", 0.2023, 0.3034, 0.9446], ["O", "2i", 0.2851, 0.7813, 0.7332], ["O", "2i", 0.3571, 0.6995, 0.3235]], "relaxed_in": "r²SCAN+U (U = 3 eV on Cu and 3 eV on W)", "starting_structure": "a calculated one from the Alexandria database"}, "values": {"is_altermagnet": false, "largest_spin_moment_within_a_sphere_μB": 0.7}, "ground_state": {"method": "r²SCAN+U", "program": "dft", "energy_above_hull_meV_per_atom": 36, "magnetic_order": "antiferromagnetic"}, "notes_on_the_results": {"notes": ["It isn't an altermagnet, since a translation takes one spin's atoms to the other's, which makes the two spins' bands the same at every k-point. None of the orders that were searched is one."]}}